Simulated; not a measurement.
{"formula": "Rb2HfTeO6", "space_group": "Fm-3m", "property": "electric field gradients and quadrupole couplings", "method": {"name": "r²SCAN", "program": "dft", "known_error": "In our tests on 74 crystals, 83 quadrupole couplings of various elements lay typically 10% from the measured ones, and within 25% four times in five, though small ones can be far off."}, "notes": ["The gradients are for atoms at rest. Vzz is the tensor's principal value of largest size. A coupling is the size of eQVzz/h, for the isotope's tabulated quadrupole moment Q (Stone, IAEA, INDC(NDS)-0833, 2021).", "Spin–orbit coupling is left out, which can move the gradients at and beside Hf and Te. In our tests it moved some heavy elements' by next to nothing, and Bi's in Bi₂Se₃ by over half.", "The remaining notes are on the crystal's structure and ground state.", "The gap in r²SCAN is typically 20 to 30% too narrow, by our tests."], "values": {"sites": {"Rb": {"Vzz_1e21_V_per_m2": 0.0}, "Hf": {"Vzz_1e21_V_per_m2": 0.0}, "Te": {"Vzz_1e21_V_per_m2": 0.0}, "O": {"Vzz_1e21_V_per_m2": 13.1, "asymmetry": 0.0, "Vzz_axis": "along ⟨100⟩ (along its bonds to Hf and Te)", "isotope": "17O", "quadrupole_coupling_size_MHz": 8.14, "highest_NQR_line_MHz": 2.44}}}, "structure": {"cell": {"a": 8.106}, "sites": [["Rb", "8c", 0.25, 0.25, 0.25], ["Hf", "4a", 0, 0, 0], ["Te", "4b", 0.5, 0.5, 0.5], ["O", "24e", 0.2597, 0, 0]], "relaxed_in": "r²SCAN", "starting_structure": "a calculated one from the Alexandria database"}, "ground_state": {"method": "r²SCAN", "program": "dft", "energy_above_hull_meV_per_atom": 14, "magnetic_order": "none"}, "notes_on_the_results": {"notes": ["Among the atoms of O, Vzz lies along 3 different directions.", "By Löwdin's projections, O's p orbital along the axis of Vzz holds 1.48 electrons, and the two across it 1.82 each on average. These counts move charge from anions to cations, so they compare only between sites with like neighbours, and to about 0.03 electron. In our tests such counts followed large changes of a gradient, but not always those of about 10%."]}, "run_times": {"this_property": ["r²SCAN single point with electric field gradients (10 atoms, 7×7×7 k-mesh): 6 s on 4 vCPUs (Intel Xeon).", "r²SCAN single point (10 atoms, 7×7×7 k-mesh): 7 s on 4 vCPUs (Intel Xeon).", "Together these used 52 vCPU-seconds."]}}